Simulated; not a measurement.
{"formula": "BaNi2V2O8", "space_group": "R-3", "property": "phonon spectrum", "method": {"name": "harmonic phonons by finite displacements in r²SCAN+U", "program": "The DFT code for the forces and phonopy 4.13 for the interpolation, with our own scripts for the force constants and sums", "known_error": "In our tests of r²SCAN on magnetic insulators, mostly with a U, the highest optical frequency at Γ, without any longitudinal shift, was typically 1% from the measured one and at worst 35% (17 crystals), and the entropy, which lacks the spins' part, up to 22% too low (4)."}, "notes": ["The force constants are from frozen waves at 4 distinct wavevectors, on a superlattice that is at least 10 Å across.", "The LO–TO splitting is from Born charges and ε∞ found by perturbation theory with PBEsol+U, on the crystal as relaxed in PBEsol+U, with a U of 6.2 eV on Ni and 2.4 eV on V, so the longitudinal modes and the highest frequency are less sure than the rest.", "The optical frequencies at Γ are without the shift of the longitudinal modes.", "The sums over the modes are given whether or not the crystal survives to each temperature, and leave out anharmonicity, thermal expansion and the spins' part.", "An instability between the calculated wavevectors could be missed, as could a weak one to a uniform strain.", "The Debye temperature is that of a Debye spectrum with the same mean frequency, and can lie far from the usual one, which rests on the sound waves.", "The dispersion's lines are in the reciprocal axes of the conventional cell, and run from Γ up to the wave that doubles the primitive cell. A point with * is interpolated, which is least sure for the lowest branches, and can make a real mode imaginary. At ζ = 0 the longitudinal modes have their shift for that direction.", "Wavevectors q are in the reciprocal axes of the conventional cell.", "The remaining notes are on the crystal's structure and ground state.", "In our tests on oxides of divalent Mn or Ni, the gap in r²SCAN with a U was mostly too narrow, by up to 1.8 eV.", "r²SCAN+U can choose the wrong magnetic order, or give one to a crystal that really has none."], "structure": {"cell": {"a": 5.021, "c": 22.638}, "sites": [["Ba", "3a", 0, 0, 0], ["Ni", "6c", 0, 0, 0.1694], ["V", "6c", 0, 0, 0.425], ["O", "6c", 0, 0, 0.3516], ["O", "18f", 0.0028, 0.3449, 0.781]], "relaxed_in": "r²SCAN+U (U = 2.4 eV on Ni and 1 eV on V)", "starting_structure": "a measured one from the Crystallography Open Database"}, "values": {"has_imaginary_modes": false, "highest_frequency_cm-1": 960, "optical_frequencies_at_gamma_cm-1": [86, 86, 93, 161, 161, 178, 178, 184, 200, 200, 225, 239, 259, 259, 265, 265, 372, 372, 374, 383, 383, 384, 407, 414, 414, 420, 425, 425, 736, 736, 748, 748, 785, 829, 889, 947], "highest_longitudinal_frequency_at_gamma_cm-1": 950, "frequencies_at_zone_boundary_cm-1": {"q = (0, 0, 3/2)": [61, 61, 65, 65, 66, 94, 151, 151, 170, 170, 184, 225, 225, 232, 240, 254, 254, 259, 259, 363, 363, 373, 396, 396, 402, 409, 415, 415, 419, 419, 426, 737, 737, 747, 747, 817, 829, 946, 960], "q = (1/2, 0, 1/2)": [67, 70, 88, 103, 120, 139, 154, 174, 182, 185, 185, 189, 205, 215, 242, 243, 253, 263, 273, 322, 323, 341, 379, 383, 391, 395, 402, 410, 430, 438, 469, 750, 764, 781, 807, 810, 858, 897, 911], "q = (0, 1/2, 1)": [68, 69, 85, 117, 129, 154, 159, 163, 167, 177, 187, 193, 195, 202, 240, 258, 260, 266, 269, 319, 324, 341, 371, 390, 391, 397, 411, 418, 420, 432, 466, 749, 765, 783, 805, 813, 855, 902, 909]}, "dispersion_cm-1": {"(ζ, 0, 0)": {"ζ = 0": [0, 0, 0, 86, 93, 97, 161, 161, 178, 184, 188, 200, 200, 225, 239, 259, 265, 265, 282, 372, 372, 374, 383, 383, 384, 407, 414, 420, 425, 425, 426, 736, 748, 748, 785, 829, 854, 889, 947], "ζ = 3/4*": [55, 66, 78, 89, 93, 130, 154, 162, 176, 181, 189, 204, 207, 218, 235, 247, 254, 267, 275, 340, 347, 356, 372, 380, 394, 401, 410, 422, 428, 429, 454, 743, 759, 763, 781, 816, 843, 919, 932], "ζ = 3/2": [68, 69, 85, 117, 129, 154, 159, 163, 167, 177, 187, 193, 195, 202, 240, 258, 260, 266, 269, 319, 324, 341, 371, 390, 391, 397, 411, 418, 420, 432, 466, 749, 765, 783, 805, 813, 855, 902, 909]}, "(ζ, ζ, 0)": {"ζ = 0": [0, 0, 0, 86, 93, 97, 161, 161, 178, 184, 188, 200, 200, 225, 239, 259, 265, 265, 282, 372, 372, 374, 383, 383, 384, 407, 414, 420, 425, 425, 426, 736, 748, 748, 785, 829, 854, 889, 947], "ζ = 1/3*": [66, 79, 81, 114, 129, 138, 151, 159, 161, 177, 182, 187, 220, 229, 236, 245, 253, 263, 272, 303, 326, 349, 380, 387, 394, 405, 407, 414, 427, 438, 442, 757, 758, 805, 811, 827, 829, 897, 907], "ζ = 1/2": [68, 69, 85, 117, 129, 154, 159, 163, 167, 177, 187, 193, 195, 202, 240, 258, 260, 266, 269, 319, 324, 341, 371, 390, 391, 397, 411, 418, 420, 432, 466, 749, 765, 783, 805, 813, 855, 902, 909]}, "(0, 0, ζ)": {"ζ = 0": [0, 0, 0, 86, 86, 118, 161, 161, 178, 178, 184, 200, 200, 225, 247, 259, 259, 265, 265, 372, 372, 374, 383, 383, 406, 407, 414, 414, 422, 425, 425, 736, 736, 748, 748, 817, 829, 947, 950], "ζ = 3/4*": [34, 34, 40, 80, 80, 110, 156, 156, 172, 172, 184, 213, 213, 228, 244, 259, 259, 261, 261, 366, 366, 374, 390, 390, 403, 408, 414, 414, 422, 422, 424, 737, 737, 747, 747, 817, 829, 946, 956], "ζ = 3/2": [61, 61, 65, 65, 66, 94, 151, 151, 170, 170, 184, 225, 225, 232, 240, 254, 254, 259, 259, 363, 363, 373, 396, 396, 402, 409, 415, 415, 419, 419, 426, 737, 737, 747, 747, 817, 829, 946, 960]}}, "density_of_states": {"bin_width_cm-1": 50, "percent_of_modes": [1, 9, 6, 15, 10, 8, 6, 11, 12, 2, 0, 0, 0, 0, 2, 7, 5, 2, 4, 0]}, "mean_frequency_cm-1": 374, "mean_frequency_by_element_cm-1": {"Ba": 80, "Ni": 220, "V": 417, "O": 438}, "debye_temperature_of_the_mean_frequency_K": 717, "widest_gap_cm-1": 267, "branch_groups": [{"branches": 19, "range_cm-1": [0, 286], "kinetic_energy_percent": {"O": 40, "Ni": 27, "V": 17, "Ba": 16}}, {"branches": 12, "range_cm-1": [303, 469], "kinetic_energy_percent": {"O": 87}}, {"branches": 6, "range_cm-1": [736, 862], "kinetic_energy_percent": {"O": 76, "V": 24}}, {"branches": 2, "range_cm-1": [889, 960], "kinetic_energy_percent": {"O": 75, "V": 25}}], "zero_point_energy_meV_per_atom": 69.6, "vibrational_free_energy_meV_per_atom": {"50 K": 69, "100 K": 68, "200 K": 58, "298 K": 41, "600 K": -47, "1000 K": -219}, "vibrational_entropy_J_per_K_mol_atoms": {"50 K": 1.5, "100 K": 5.3, "200 K": 13.4, "298 K": 20.2, "600 K": 34.9, "1000 K": 46.9}, "isochoric_heat_capacity_J_per_K_mol_atoms": {"50 K": 3.1, "100 K": 8.3, "200 K": 15.2, "298 K": 18.7, "600 K": 22.8, "1000 K": 24.1}, "isochoric_specific_heat_at_298_K_J_per_g_K": 0.502, "mean_on_site_force_constant_N_per_m": {"Ba": 63, "Ni": 195, "V": 779, "O": 237}, "rms_displacement_along_one_axis_at_298_K_Å": {"Ba": 0.101, "Ni": 0.074, "V": 0.069, "O": 0.091}, "rms_displacement_along_one_axis_at_0_K_Å": {"Ba": 0.041, "Ni": 0.04, "V": 0.037, "O": 0.059}, "rms_displacement_by_axis_at_298_K_Å": {"Ba": {"c": 0.104, "perpendicular to c": 0.1}, "Ni": {"c": 0.085, "perpendicular to c": 0.068}, "V": {"c": 0.074, "perpendicular to c": 0.067}, "O": {"c": 0.096, "perpendicular to c": 0.088}}}, "ground_state": {"method": "r²SCAN+U", "program": "dft", "energy_above_hull_meV_per_atom": 0, "magnetic_order": "antiferromagnetic"}, "notes_on_the_results": {"notes": ["The zone's boundary is listed only where a wave doubles the cell. The softest mode there has 41% of its kinetic energy on Ni, 34% on O and 25% on V, and moves the atoms mostly perpendicular to c.", "The forces are those of its calculated antiferromagnetic order at 0 K."]}, "run_times": {"this_property": ["r²SCAN+U single point (13 atoms, 128 k-points, spin-polarised): 33 s on 4 vCPUs (AMD EPYC).", "r²SCAN+U single point, 63 runs (spin-polarised): from 18 s (13 atoms, 128 k-points) to 60 s (26 atoms, 64 k-points) on 16 vCPUs (AMD EPYC), summing to 41 min.", "PBEsol+U single point, 2 runs (13 atoms, spin-polarised): 13 s (64 k-points) and 25 s (256 k-points) on 4 vCPUs (AMD EPYC).", "PBEsol+U relaxation (13 atoms, 64 k-points, spin-polarised, 7 steps): 24 s on 4 vCPUs (AMD EPYC).", "PBEsol+U single point with band energies, 3 runs (13 atoms, 256 k-points, spin-polarised): from 15 s (bands at 30 k-points) to 20 s (bands at 69 k-points) on 16 vCPUs (AMD EPYC), summing to 54 s.", "PBEsol+U DFPT permittivity and Born charges with their ground state (13 atoms, 64 k-points, 128-point k-mesh for the field's response in a reduced basis, 384-point k-mesh for the sum of the electric susceptibility, spin-polarised): 7.0 min on 16 vCPUs (AMD EPYC).", "phonopy, phonon spectrum and thermal properties from given force constants (13 atoms): 6 s on 4 vCPUs (AMD EPYC).", "phonopy, phonon density of states from given force constants (13 atoms): 3 s on 4 vCPUs (AMD EPYC).", "phonopy, phonon dispersion from given force constants (13 atoms): 1 s on 4 vCPUs (AMD EPYC).", "Together these used 13 vCPU-hours."]}}